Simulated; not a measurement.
{"formula": "La4IrZn", "space_group": "F-43m", "property": "electric field gradients and quadrupole couplings", "method": {"name": "r²SCAN", "program": "dft", "known_error": "These runs use's own PAW data, which differ from the ground state's."}, "notes": ["The gradients are for atoms at rest. Vzz is the tensor's principal value of largest size. A coupling is the size of eQVzz/h, for the isotope's tabulated quadrupole moment Q (Stone, IAEA, INDC(NDS)-0833, 2021). A site's number counts its element's sites in the structure's order.", "Spin–orbit coupling is left out, which can move the gradients at and beside Ir. In our tests it moved some heavy elements' by next to nothing, and Bi's in Bi₂Se₃ by over half.", "At La1, La2, La3 and Zn, a coarser mesh of k-points may change the gradient by up to a quarter, or by 0.04 × 10²¹ V/m² where it is small."], "structure": {"cell": {"a": 14.117}, "sites": [["La", "16e", 0.0995, 0.0995, 0.0995], ["La", "24f", 0.3102, 0, 0], ["La", "24g", 0.5564, 0.25, 0.25], ["Ir", "16e", 0.8909, 0.8909, 0.8909], ["Zn", "16e", 0.3248, 0.3248, 0.3248]], "relaxed_in": "r²SCAN", "starting_structure": "a calculated one from the Alexandria database"}, "values": {"sites": {"La1": {"Vzz_1e21_V_per_m2": -11.9, "asymmetry": 0.0, "isotope": "139La", "quadrupole_coupling_size_MHz": 59.2, "highest_NQR_line_MHz": 12.7}, "La2": {"Vzz_1e21_V_per_m2": -2.21, "asymmetry": 0.7, "isotope": "139La", "quadrupole_coupling_size_MHz": 11.0, "highest_NQR_line_MHz": 2.23}, "La3": {"Vzz_1e21_V_per_m2": 7.58, "asymmetry": 0.56, "isotope": "139La", "quadrupole_coupling_size_MHz": 37.7, "highest_NQR_line_MHz": 7.82}, "Ir": {"Vzz_1e21_V_per_m2": 26.5, "asymmetry": 0.0, "Vzz_axis": "along ⟨111⟩", "isotope": "191Ir", "quadrupole_coupling_size_MHz": 523, "highest_NQR_line_MHz": 262}, "Zn": {"Vzz_1e21_V_per_m2": 0.22, "asymmetry": 0.0, "isotope": "67Zn", "quadrupole_coupling_size_MHz": 0.659, "highest_NQR_line_MHz": 0.198}}}, "ground_state": {"method": "r²SCAN", "program": "dft", "energy_above_hull_meV_per_atom": 11, "magnetic_order": "none"}, "notes_on_the_results": {"notes": ["Among the atoms of Ir, Vzz lies along 4 different directions.", "By Löwdin's projections in the DFT code, Ir's d orbitals hold 8.04 electrons, and dxy + dx²−y² − (dxz + dyz)/2 − dz² is −0.04, with z along the axis of Vzz. These counts move charge from anions to cations, so they compare only between sites with like neighbours, and to about 0.03 electron. A positive imbalance makes Vzz more positive, but uneven p orbitals, which aren't counted, often outweigh it.", "The gradient at Ir is less sure than the known error says."]}, "run_times": {"this_property": ["r²SCAN single point with electric field gradients (24 atoms, 7×7×7 k-mesh): 2.7 min on 4 vCPUs (Intel Xeon).", "r²SCAN single point with electric field gradients on a coarser k-mesh as a check (24 atoms, 5×5×5 k-mesh): 40 s on 4 vCPUs (Intel Xeon).", "r²SCAN single point (24 atoms, 5×5×5 k-mesh): 2.2 min on 4 vCPUs (Intel Xeon).", "Together these used 22 vCPU-minutes."]}}